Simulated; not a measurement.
{"formula": "NaTl2RhF6", "space_group": "Fm-3m", "property": "spin–orbit splittings at the band edges", "method": {"name": "r²SCAN with spin–orbit coupling", "program": "dft", "known_error": "In our tests on 11 semiconductors with no atom heavier than tellurium, r²SCAN's split-off energies were typically 5% under the measured ones (in Carrier and Wei, arXiv:cond-mat/0403409), while its gaps are usually too narrow, and its spin splittings have had only one test against measurement (Sakano et al., arXiv:1205.3005)."}, "notes": ["The bands, and so the gap, were made self-consistent with spin–orbit coupling, with no atom moved.", "The crystal has an inversion, which with time reversal keeps every level twofold, so no band's spins are split.", "The remaining notes are on the crystal's structure and ground state.", "In our tests on compounds of Rh, Ir, Pd, Pt or Au with oxygen or a halogen, the gap in r²SCAN was typically 30 to 50% narrower than HSE06's, which may itself be too wide.", "With spin–orbit coupling a gap in r²SCAN is usually too narrow, so it needn't be nearer the real one than the gap without."], "values": {"r²SCAN_gap_without_the_coupling_eV": 2.39, "r²SCAN_gap_with_the_coupling_eV": 2.24, "valence_top_at": "X", "conduction_bottom_at": "X", "valence_spin_splitting_meV": 0, "valence_spin_splitting_coefficient_α_eV_Å": 0, "conduction_spin_splitting_meV": 0, "conduction_spin_splitting_coefficient_α_eV_Å": 0}, "structure": {"cell": {"a": 8.484}, "sites": [["Na", "4a", 0, 0, 0], ["Tl", "8c", 0.25, 0.25, 0.25], ["Rh", "4b", 0.5, 0.5, 0.5], ["F", "24e", 0.2657, 0, 0]], "relaxed_in": "r²SCAN", "starting_structure": "a measured one from the Crystallography Open Database"}, "ground_state": {"method": "r²SCAN", "program": "dft", "energy_above_hull_meV_per_atom": 0, "magnetic_order": "none"}, "notes_on_the_results": {"notes": ["Without the coupling, neither edge is a threefold level that lies clear of the other bands, so no split-off energy is given."]}, "run_times": {"this_property": ["r²SCAN+SOC single point with band energies (10 atoms, 4×4×4 k-mesh, with a search for the band edges over many further k-points): 5 s on 16 vCPUs (AMD EPYC)."]}}